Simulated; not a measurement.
{"formula": "NaSb", "space_group": "P2_1/c", "property": "the gap in a hybrid whose share of exact exchange follows the crystal's screening", "method": {"name": "a dielectric-dependent hybrid, starting from the crystal as relaxed in r²SCAN+rVV10", "program": "dft", "run_in": "DD-r²SCANH with spin–orbit coupling", "in_general": "DD-r²SCANH is r²SCAN with a share 1/ε∞ of exact exchange at every range. Elements beyond Ni bring spin–orbit coupling, except beside some lanthanides. Zero-point motion, narrowing wide gaps by up to 1 eV, is omitted. Allowing for both, over 39 solids (Riemelmoser et al., 2026, Nat. Commun. 17, 8323) its mean error was 0.1 eV for gaps under 4.5 eV and 0.4 above. HSE06 rivals it only below 2 eV. The DFT code gives the permittivity and the levels, and our own scripts find the band edges among them.", "caveats": ["This hybrid has no fitted number, but its authors chose r²SCAN as its base by agreement with measured band gaps, and this crystal may have been among those compared."]}, "values": {"band_gap_by_DD-r²SCANH_in_eV": 1.06, "excess_of_the_least_direct_gap_over_the_band_gap_by_DD-r²SCANH_in_eV": 0.17, "electronic_permittivity_by_r²SCAN": 10.78}, "structure": {"cell": {"a": 6.731, "b": 6.299, "c": 12.37, "beta": 117.12}, "sites": [["Na", "4e", 0.23, 0.0999, 0.3263], ["Na", "4e", 0.233, 0.6625, 0.5404], ["Sb", "4e", 0.2911, 0.1617, 0.6036], ["Sb", "4e", 0.3049, 0.598, 0.2966]], "relaxed_in": "r²SCAN+rVV10", "starting_structure": "a measured one from the Crystallography Open Database"}, "notes_on_the_results": {"notes": ["The DFT code calculated the crystal as relaxed in r²SCAN+rVV10, with no atom moved, in the dielectric-dependent hybrid DD-r²SCANH, which here is r²SCAN with 9.3% exact exchange at every range.", "That share is the inverse of the electronic permittivity, which by perturbation theory in r²SCAN is 10.8, the mean of the principal values 9.6, 10.7 and 12.0.", "Band gap in DD-r²SCANH, with spin–orbit coupling: 1.06 eV, indirect, from a point near k = (0.5, 0.38, 0) to a point near k = (0.26, 0, −0.06). The least direct gap is 1.22 eV, at a point near k = (0.25, 0, 0.04). Without the coupling the band gap is 1.07 eV. The change that the coupling makes was found on a coarser k-mesh. Here k is in the reciprocal axes of the conventional cell."]}, "run_times": {"this_calculation": ["r²SCAN DFPT permittivity and Born charges with their ground state (16 atoms, 48 k-points, further k-points of its own for the field's response): 2.0 min on 16 vCPUs (Intel Xeon).", "r²SCAN-based global hybrid single point (16 atoms, 36 k-points): 97 s on 32 vCPUs (AMD EPYC).", "r²SCAN-based global hybrid single point (16 atoms, 8 k-points): 1.7 min on 16 vCPUs (Intel Xeon).", "r²SCAN-based global hybrid single point with band energies (16 atoms, 36 k-points, bands at 8 k-points): 3.5 min on 32 vCPUs (AMD EPYC).", "r²SCAN-based global hybrid single point with band energies (16 atoms, 8 k-points, bands at 8 k-points): 3.8 min on 16 vCPUs (Intel Xeon).", "r²SCAN+SOC single point with band energies (16 atoms, 36 k-points, with a search for the band edges over many further k-points): 23 s on 16 vCPUs (Intel Xeon).", "r²SCAN-based global hybrid+SOC single point with band energies (16 atoms, 8 k-points, bands at 4 k-points): 4.1 min on 32 vCPUs (Intel Xeon).", "Together these used 7.0 vCPU-hours."]}}